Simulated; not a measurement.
{"formula": "Ag3SbS3", "space_group": "R3c", "property": "relaxed structure and formation energy", "method": {"name": "r²SCAN", "program": "dft", "known_error": "On compounds other than oxides and halides in our tests, it missed measured formation enthalpies by 0.06 eV per atom and volumes by 1.6% on average. Its competing phases and elements may have used any of our builds. Put on one zero, their energies agreed within 0.13 meV per atom in nine of ten, but about one magnetic run in fifty ended in another state."}, "notes": ["The values with spin–orbit coupling rest on a further run, with no atom moved. All the others leave it out.", "The hull is built from a list of measured and predicted phases of these elements, in the same method. Most of those were relaxed by a learned potential and then loosely by DFT, which in a few left the potential's cell as it was.", "In our tests the cohesive energies of 22 transition metals missed by 0.4 eV per atom on average, and a compound carries its elements' errors in proportion.", "The formation energy is relative to fcc Ag, rhombohedral Sb and orthorhombic S₈.", "A real form can lie above another if it is made at high pressure or temperature. DFT can also misrank two forms, as r²SCAN puts rutile above anatase, and hcp Co above bcc.", "r²SCAN puts Cu's and Ag's filled d levels too high, so such a compound's gap is typically 0.6 to 1.1 eV too narrow, and can close."], "caution": "Some of these results are doubtful; see the notes after them.", "values": {"formation_energy_eV_per_atom": -0.209, "energy_above_hull_meV_per_atom": 9, "cohesive_energy_eV_per_atom": 3.07, "band_gap_eV": 1.13, "gap_is_direct": false, "least_direct_gap_eV": 1.75, "density_g_per_cm3": 5.63, "volume_Å3_per_atom": 22.82, "magnetic_order": "none", "formation_energy_with_spin_orbit_eV_per_atom": -0.204, "band_gap_with_spin_orbit_eV": 1.12, "least_direct_gap_with_spin_orbit_eV": 1.62, "dimensions_of_bonding": 3, "is_polar": true, "nearest_neighbours_Å": {"Ag–S": 2.44, "Sb–S": 2.47}, "neighbours": {"Ag": "3 S (2 at 2.44 and 1 at 2.78 Å, the nearest two 165° apart) [AgS₃, flat, with angles of 96, 99 and 165°]", "Sb": "3 S at 2.47 Å [SbS₃ trigonal pyramid]", "S": "3 Ag (2 at 2.44 and 1 at 2.78 Å) and 1 Sb at 2.47 Å"}, "shortest_distances_of_other_pairs_Å": {"Ag–Ag": 3.36, "Ag–Sb": 3.53}, "lowest_mixture_of_other_formulas": [{"formula": "Ag5SbS4", "space_group": "Cmc2_1", "share_of_atoms": 0.714, "formation_energy_eV_per_atom": -0.182, "structure_is_from": "the Materials Project"}, {"formula": "AgSbS2", "space_group": "C2/c", "share_of_atoms": 0.286, "formation_energy_eV_per_atom": -0.264, "structure_is_from": "the Materials Project"}], "energy_above_that_mixture_meV_per_atom": -4}, "measured": ["Measured at an unlisted temperature: a = 11.046 Å and c = 8.721 Å (Journal of Geosciences 55, 161, 2010; COD 9015009). The relaxed volume is 4.0% larger. In the measured cell, the relaxed fractional coordinates put every atom within 0.20 Å of its measured place.", "The measured enthalpy of formation is −0.209 eV per atom, at 298 K, by electromotive force measurements, taken here to be of the form with space group R3c (quoted by Babanly et al., Electromotive Force and Measurement in Several Systems, 2011).", "The measured band gap is 1.91 eV, at 300 K, from the optical absorption edge, on a single crystal, taken here to be of the form with space group R3c (Rudysh et al., Physical Chemistry Chemical Physics, 2023).", "The measured highest infrared-active phonon that isn't an LO mode is 322 cm⁻¹, seen as a shoulder, at liquid-nitrogen temperature, by infrared spectroscopy, on a powder in a CsI pellet (Soptrajanov et al., Neues Jahrbuch für Mineralogie, Abhandlungen, 1993).", "The measured refractive index is 2.88, for light of 671 nm polarised along c (quoted by Fleischer et al., U.S. Geological Survey Bulletin 1627, 1984).", "The measured refractive index is 3.08, for light of 671 nm polarised in the basal plane (quoted by Fleischer et al., U.S. Geological Survey Bulletin 1627, 1984).", "A measured enthalpy of formation is usually for about 298 K, and from the elements in their standard states. It includes zero-point motion and the heat that the compound and its elements take up from 0 K, which a calculated formation energy leaves out.", "A measured gap includes the effects of vibrations and of spin–orbit coupling, which usually narrow it, and an optical one is lower again by the exciton's binding. Where the gap is indirect, a value that isn't said to be direct or indirect may be the lowest direct gap.", "Measured: band gap 1.77 eV (single crystal, thermal gap from intrinsic conductivity, conductivity vs temperature).", "Measured: band gap 1.8 eV (pyrargyrite).", "Measured: density 5.8 g/cm³ (pyrargyrite, specific gravity, rounded).", "Measured: density 5.85 g/cm³.", "Measured: formation enthalpy -141 kJ/mol (298 K, EMF).", "Measured: formation enthalpy -0.2088 eV/atom (powder, 298 K, EMF with solid electrolyte).", "Measured: formation enthalpy -141 kJ/mol (at 298 K, by electromotive force measurements).", "Measured: optical gap 1.93 eV (pyrargyrite, single crystal, 300 K, synthetic crystal, absorption edge).", "Measured: volume 21.91 Å³/atom (diffraction)."], "structure": {"cell": {"a": 10.931, "c": 9.261}, "sites": [["Ag", "18b", 0.0415, 0.4139, 0], ["Sb", "6a", 0, 0, 0.1333], ["S", "18b", 0.2135, 0.441, 0.6656]], "relaxed_in": "r²SCAN", "before_relaxation": {"source": "a measured one from the Crystallography Open Database", "space_group": "R3c", "cell": {"a": 11.046, "c": 8.721}, "sites": [["Ag", "18b", 0.0302, 0.4198, 0], ["Sb", "6a", 0, 0, 0.1149], ["S", "18b", 0.2125, 0.4452, 0.6425]]}}, "notes_on_the_results": {"notes": ["DFT reaches this structure both by itself and after a learned potential has taken the relaxation's first steps. No distortion of lower symmetry was looked for, except any that an order of spins or orbitals brings, so the crystal may be unstable against one.", "Its cell's c ends 6% longer than in the measured structure from which it began, which is beyond the usual error.", "Through its 3 S, Ag shares corners with 6 Ag (Ag–S–Ag 87 to 128°) and 3 Sb. Through its 3 S, Sb shares corners with 9 Ag.", "The crystal lies 9 meV per atom above another structure of this formula, a measured one (COD 9009268) in space group P2_1/c. That structure has a formation energy of −0.218 eV per atom and 22.3 Å³ per atom, and is listed with 28 atoms in its primitive cell. On its own mesh of k-points, that structure's gap is 1.8 eV in r²SCAN.", "The relaxed crystal is itself among the listed phases, one from the Materials Project, and the Materials Project or the COD lists a sample in its space group.", "No moments survive from a start with parallel spins.", "The band gap is indirect, from Γ to the zone-boundary point k = (0.5, 0.5, 0). The least direct gap lies at a point near k = (0.13, 0.1, 0). Here k is in the reciprocal axes of the conventional cell."]}, "run_times": {"relaxation_and_ground_state": ["r²SCAN single point, 4 runs (14 atoms): from 8 s (3×3×3 k-mesh) to 17 s (144 k-points) on 4 vCPUs (AMD EPYC), summing to 56 s.", "r²SCAN relaxation, 2 runs (14 atoms): 13 s (3×3×3 k-mesh, 5 steps) and 19 s (28 k-points, 6 steps) on 4 vCPUs (AMD EPYC).", "r²SCAN single point with band energies, 4 runs (14 atoms, 54 k-points): from 16 s (bands at 15 k-points) to 24 s (bands at 39 k-points) on 4 vCPUs (AMD EPYC), summing to 77 s.", "r²SCAN+SOC single point with band energies (14 atoms, 3×3×3 k-mesh, bands at 11 k-points): 15 s on 16 vCPUs (AMD EPYC).", "Together these used 15 vCPU-minutes."]}}